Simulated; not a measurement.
{"formula": "Ra2La2MgTi3O12", "space_group": "R-3m", "property": "refractive index and optical absorption", "method": {"name": "r²SCAN by independent particles, moved to HSE06's gap, without excitons, local fields, phonons or spin–orbit coupling", "program": "dft", "known_error": "In our tests on 54 crystals with direct gaps over 1.2 eV, it missed the refractive index measured below the gap by 3% on average, while Abbe numbers were about a quarter too high, and absorption near the edge was often only half the measured."}, "notes": ["r²SCAN misplaces the f levels of La, so the transitions from or to them are unreliable.", "The onsets share the error of HSE06's gap. In our tests on 25 oxides of early transition metals to which it gave 2 to 4 eV, HSE06 missed the measured gap, mostly an edge of absorption, by 0.4 eV on average, and was usually too wide.", "The remaining notes are on the crystal's structure and ground state.", "Nearly all the compounds of Ra from which the hull is built are copies of like elements' compounds, so a missing competing phase is likelier than usual.", "The gap in r²SCAN is typically 20 to 30% too narrow, by our tests.", "With spin–orbit coupling a gap in r²SCAN is usually too narrow, so it needn't be nearer the real one than the gap without."], "caution": "Some of these results are doubtful; see the notes after them.", "structure": {"cell": {"a": 5.69, "c": 27.246}, "sites": [["Ra", "6c", 0, 0, 0.1246], ["La", "6c", 0, 0, 0.3742], ["Mg", "3a", 0, 0, 0], ["Ti", "3b", 0, 0, 0.5], ["Ti", "6c", 0, 0, 0.2538], ["O", "18h", 0.1566, 0.8434, 0.7061], ["O", "18h", 0.1604, 0.8396, 0.4557]], "relaxed_in": "r²SCAN", "starting_structure": "a guess, made by putting other elements into another crystal's structure, with its cell estimated from like compounds, by learned potentials and a fit to DFT's volumes"}, "values": {"refractive_index_at_long_wavelengths": 2.22, "electronic_permittivity": 4.91, "refractive_index_at_589_nm": 2.29, "refractive_index_at_589_nm_by_polarisation": {"across c": 2.28, "along c": 2.31}, "birefringence_at_long_wavelengths": 0.029, "birefringence_at_589_nm": 0.031, "abbe_number": 23, "onset_of_direct_absorption_at_1_per_μm_eV": 3.97, "onset_above_band_gap_eV": 0.05, "onset_of_direct_absorption_at_10_per_μm_eV": 4.27, "direct_absorption_at_589_nm_per_μm": 0, "efficiency_of_an_ideal_solar_cell_0.5_μm_thick_by_direct_absorption_percent": 0.0}, "ground_state": {"method": "r²SCAN", "program": "dft", "energy_above_hull_meV_per_atom": 30, "magnetic_order": "none"}, "notes_on_the_results": {"notes": ["Every transition is moved up by 1.08 eV, which makes the least direct gap 3.92 eV, as in HSE06. That is also its band gap.", "The transition across r²SCAN's least direct gap, at Γ, is weak: its Kane energy 2|p|²/m is 0.07 eV, as a mean over polarisations (0.10 across c and 0.00 along c). Several states lie at each end, and the Kane energy is summed over those at one end. The first transition at that point whose mean Kane energy is 1 eV or more lies 0.05 eV higher.", "Up to 11 eV, the mean ε₂, smoothed by 0.1 eV, has peaks of 6.5 at 5.9 eV, 4.5 at 7.1 eV, 5.7 at 8.6 eV and 5.7 at 9.3 eV.", "Spin–orbit coupling, which is left out, narrows the least direct gap by 0.16 eV, and may move the onsets by as much.", "The remaining notes are on the crystal's structure and ground state.", "Another structure of this formula, one built by analogy with a form of Ba₂La₂MgTi₃O₁₂, in space group P-1, lies 11 meV per atom below the crystal."]}, "run_times": {"this_property": ["HSE06 single point (20 atoms, 32 k-points): 23 s on 16 vCPUs (Intel Xeon).", "r²SCAN single point with independent-particle optics, 2 runs (20 atoms, 64 k-points): 31 s (1 k-point for the optics, 80 empty bands) and 42 min (106 empty bands, k·p interpolation between the k-points) on 4 vCPUs (Intel Xeon).", "Together these used 2.9 vCPU-hours."]}}